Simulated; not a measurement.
{"formula": "InGa4Sn", "space_group": "P6/mmm", "property": "orbital make-up of the electronic states", "method": {"name": "r²SCAN, with Löwdin's projections of the states", "program": "our DFT code", "known_error": "In our tests on 61 crystals, our DFT code and VASP agreed within 0.05 eV on a centre and 1 point on a share nine times in ten, but another choice of orbitals often changes a share by 10 to 60% of itself, and typically moves a centre by 0.1 eV, or by 0.3 for an early metal's d and 0.7 for a metal's p."}, "notes": ["Our DFT code projects the states on free atoms' orbitals, made orthogonal by Löwdin's method, and our own script averages over energy, so counts and shares are approximate.", "A shell's centre is the mean energy of the middle 80% of its filled states, over all its element's atoms, and its marks are the means around their 10% and 90% points. Its count includes its share of the bonds, so a formally empty shell has one too.", "Energies are from the Fermi level, and states are counted down to −17 eV. A shell may have gaps between its marks, so its centre is a mean and needn't be a level. Weight in a distant band can pull a mark far out, and the centre too.", "Densities of states are of both spins, and are converged to about 5%, except beside narrow peaks and in dips. Those at the Fermi level are averaged over about 0.1 eV, so beside a steep edge they take in its tail.", "The rest of the states lies in shells that aren't named, such as most elements' outer s, or in no orbital, as between the atoms.", "These states are calculated without spin–orbit coupling, which would split In 5p and Sn 5p.", "The remaining notes are on the crystal's structure and ground state.", "r²SCAN puts grey tin, the reference for Sn, about 0.1 eV per atom too far below white tin, the metal (against the real difference in Mehl et al., arXiv:2010.07168). So a metal's formation energy can be about 0.1 eV too high for each Sn atom, as our fit to measured intermetallics also finds, with a wide scatter. That changes its energy above the hull only where elemental Sn is a competing phase."], "caution": "The crystal's structure or ground state is in some doubt; see the notes after the results.", "values": {"filled_shells": {"In 5s": {"electrons_per_atom": 1.4, "centre_eV": -3.99, "lower_mark_eV": -7.7, "upper_mark_eV": -0.8}, "In 5p": {"electrons_per_atom": 1.3, "centre_eV": -3.81, "lower_mark_eV": -9.3, "upper_mark_eV": -0.5}, "Ga 4s": {"electrons_per_atom": 1.1, "centre_eV": -6.33, "lower_mark_eV": -10.0, "upper_mark_eV": -1.9}, "Ga 4p": {"electrons_per_atom": 2.1, "centre_eV": -3.84, "lower_mark_eV": -8.6, "upper_mark_eV": -0.7}, "Sn 5s": {"electrons_per_atom": 1.6, "centre_eV": -6.12, "lower_mark_eV": -9.7, "upper_mark_eV": -1.6}, "Sn 5p": {"electrons_per_atom": 1.9, "centre_eV": -3.0, "lower_mark_eV": -8.3, "upper_mark_eV": -0.5}}, "states_at_the_fermi_level_per_eV_per_atom": 0.4, "mean_states_per_eV_per_atom_in_ranges_from_the_fermi_level": {"−1.5 to 0 eV": 0.4, "−0.3 to 0 eV": 0.42, "0 to 0.3 eV": 0.37, "0 to 1.5 eV": 0.4}, "shares_at_the_fermi_level_percent": {"Ga 4p": 48, "Sn 5p": 17, "Ga 4s": 11, "In 5p": 10, "In 5s": 8, "Sn 5s": 4, "the rest": 2}, "states_at_the_fermi_level_per_eV_per_atom_of_its_element": {"In 5s": 0.18, "In 5p": 0.24, "Ga 4s": 0.065, "Ga 4p": 0.29, "Sn 5s": 0.1, "Sn 5p": 0.41}}, "structure": {"cell": {"a": 4.306, "c": 8.37}, "sites": [["In", "1a", 0, 0, 0], ["Ga", "4h", "1/3", "2/3", 0.2516], ["Sn", "1b", 0, 0, 0.5]], "relaxed_in": "r²SCAN", "starting_structure": "a calculated one from the Alexandria database"}, "ground_state": {"method": "r²SCAN", "program": "our DFT code", "energy_above_hull_meV_per_atom": 136, "magnetic_order": "none"}, "notes_on_the_results": {"notes": ["Within 1.5 eV of the Fermi level the density of states, per eV and atom and averaged over about 0.1 eV, is highest (0.46) at +0.80 eV. Within 1.5 eV of the Fermi level it is lowest (0.36) at +0.25 eV.", "The remaining notes are on the crystal's structure and ground state.", "The crystal's relaxation moved far from the starting structure."]}, "run_times": {"this_property": ["Our DFT code, r²SCAN single point with density of states (6 atoms, 500 k-points, 2,592-point k-mesh for the density of states): 27 s on 4 vCPUs (AMD EPYC)."]}}